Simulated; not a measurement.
{"formula": "Fe3Se4", "space_group": "I4_1", "property": "band gap", "method": {"name": "HSE06, without phonons or spin–orbit coupling", "program": "dft", "known_error": "In our tests on 44 magnetic insulators of 3d metals, HSE06 missed the measured gap, mostly an edge of absorption, by 0.7 eV on average, and was usually too wide."}, "notes": ["HSE06 can open a false gap in a magnetic chalcogenide, pnictide or intermetallic compound of V, Cr, Fe, Co or Ni that is really a metal, or make a real gap far too wide: in one of our tests three times the measured one.", "Coordinates of k are in the reciprocal axes of the conventional cell.", "The remaining notes are on the crystal's structure and ground state.", "A non-collinear magnetic order, of which none was calculated, may be lower.", "r²SCAN's large moments can open a gap in a chalcogenide or pnictide of Fe, Co or Ni that is really a metal, as FeSe is, though a real gap may also be over twice as wide.", "r²SCAN can choose the wrong magnetic order, or give one to a crystal that really has none."], "caution": "The crystal's structure or ground state is in some doubt; see the notes after the results.", "values": {"band_gap_eV": 1.06, "gap_type": "indirect", "valence_top_at": "zone-boundary point k = (0.5, 0.5, 0)", "conduction_bottom_at": "Γ", "least_direct_gap_eV": 1.28, "least_direct_gap_at": "Γ"}, "measured": ["Measured on Fe3Se4 (C2/m): band gap 0 eV (metallic, no gap)."], "structure": {"cell": {"a": 8.859, "c": 9.265}, "sites": [["Fe", "4a", 0, 0, 0], ["Fe", "8b", 0.1253, 0.2467, 0.1483], ["Se", "8b", 0.0031, 0.258, 0.3744], ["Se", "8b", 0.0206, 0.2621, 0.9151]], "relaxed_in": "r²SCAN", "starting_structure": "a calculated one from the Open Quantum Materials Database"}, "ground_state": {"method": "r²SCAN", "program": "dft", "energy_above_hull_meV_per_atom": 112, "band_gap_eV": 0.37, "magnetic_order": "antiferromagnetic"}, "notes_on_the_results": {"notes": ["The remaining notes are on the crystal's structure and ground state.", "The crystal's relaxation began in space group I2_12_12_1 with 14 atoms in the primitive cell, and didn't keep that symmetry.", "Another structure of this formula, one built by analogy with a form of Co₃Se₄, in space group Fd-3m, lies 55 meV per atom below the crystal.", "Another structure of this formula, a measured one (COD 1527086) in space group C2/m, lies 16 meV per atom below the crystal."]}, "run_times": {"this_property": ["HSE06 single point with band energies (14 atoms, 3×3×3 k-mesh, bands at 7 k-points, spin-polarised): 97 s on 16 vCPUs (Intel Xeon)."]}}